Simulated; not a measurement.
{"formula": "Zn2AuInS4", "space_group": "I-42m", "property": "band gap", "method": {"name": "HSE06, without phonons or spin–orbit coupling, but for the values that name the coupling", "program": "dft", "known_error": "In our tests on 150 semiconductors to which it gave 1 to 4 eV, HSE06 missed the measured gap by 0.3 eV on average, and was up to about 1 eV too narrow in ionic ones."}, "notes": ["The change that spin–orbit coupling makes to the gap is from HSE06 made self-consistent with it.", "In our tests on 16 gaps under 4 eV, HSE06 with the coupling was 0.2 eV narrower than measured on average, and it can be 1 eV narrower in an ionic crystal."], "values": {"band_gap_eV": 1.59, "gap_type": "direct", "valence_top_at": "Γ", "conduction_bottom_at": "Γ", "least_direct_gap_eV": 1.59, "band_gap_with_spin_orbit_eV": 1.51, "least_direct_gap_with_spin_orbit_eV": 1.51}, "structure": {"cell": {"a": 5.559, "c": 11.249}, "sites": [["Zn", "4d", 0, 0.5, 0.25], ["Au", "2a", 0, 0, 0], ["In", "2b", 0, 0, 0.5], ["S", "8i", 0.2479, 0.2479, 0.3644]], "relaxed_in": "r²SCAN", "starting_structure": "a calculated one from the Alexandria database"}, "ground_state": {"method": "r²SCAN", "program": "dft", "energy_above_hull_meV_per_atom": 85, "band_gap_eV": 0.96, "band_gap_with_spin_orbit_eV": 0.86, "magnetic_order": "none"}, "run_times": {"this_property": ["HSE06 single point with band energies (8 atoms, 5×5×5 k-mesh, bands at 3 k-points): 25 s on 16 vCPUs (AMD EPYC).", "HSE06 single point (8 atoms, 3×3×3 k-mesh): 7 s on 16 vCPUs (AMD EPYC).", "HSE06+SOC single point (8 atoms, 3×3×3 k-mesh): 29 s on 16 vCPUs (AMD EPYC).", "Together these used 16 vCPU-minutes."]}}